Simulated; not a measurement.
{"formula": "Cu2WO4", "space_group": "P-1", "property": "electric field gradients and quadrupole couplings", "method": {"name": "r²SCAN", "program": "dft", "known_error": "In our tests on 74 crystals, 83 quadrupole couplings of various elements lay typically 10% from the measured ones, and within 25% four times in five, though small ones can be far off."}, "notes": ["The gradients are for atoms at rest. Vzz is the tensor's principal value of largest size. A coupling is the size of eQVzz/h, for the isotope's tabulated quadrupole moment Q (Stone, IAEA, INDC(NDS)-0833, 2021). A site's number counts its element's sites in the structure's order.", "Spin–orbit coupling is left out, which can move the gradients at and beside W. In our tests it moved some heavy elements' by next to nothing, and Bi's in Bi₂Se₃ by over half.", "We haven't compared a gradient at W1 and W2 with measurement, so the known error doesn't cover it.", "The remaining notes are on the crystal's structure and ground state.", "r²SCAN binds monovalent Cu in oxides too weakly against divalent Cu and the metal, by about 0.1 eV for each Cu atom in our test against measurement. So it makes Cu₂O unstable against CuO and Cu, though the real one is stable.", "r²SCAN puts Cu's and Ag's filled d levels too high, so such a compound's gap is typically 0.8 to 1.5 eV too narrow, and can close."], "caution": "Some of these results are doubtful; see the notes after them.", "structure": {"cell": {"a": 5.861, "b": 7.892, "c": 8.141, "alpha": 110.18, "beta": 95.09, "gamma": 92.99}, "sites": [["Cu", "1a", 0, 0, 0], ["Cu", "1b", 0, 0, 0.5], ["Cu", "2i", 0.1282, 0.3615, 0.0479], ["Cu", "2i", 0.1429, 0.2423, 0.3368], ["Cu", "2i", 0.2193, 0.7041, 0.4013], ["W", "2i", 0.3476, 0.6381, 0.7748], ["W", "2i", 0.4913, 0.0719, 0.82], ["O", "2i", 0.1342, 0.6644, 0.6026], ["O", "2i", 0.1391, 0.5417, 0.8756], ["O", "2i", 0.2494, 0.0651, 0.6695], ["O", "2i", 0.28, 0.8217, 0.2473], ["O", "2i", 0.2921, 0.9226, 0.9488], ["O", "2i", 0.4196, 0.287, 0.0085], ["O", "2i", 0.4341, 0.1735, 0.2867], ["O", "2i", 0.4892, 0.4537, 0.6582]], "relaxed_in": "r²SCAN", "starting_structure": "a calculated one from the Materials Project"}, "values": {"sites": {"Cu1": {"Vzz_1e21_V_per_m2": -6.77, "asymmetry": 0.13, "Vzz_axis": "towards a neighbouring O", "isotope": "63Cu", "quadrupole_coupling_size_MHz": 36.0, "highest_NQR_line_MHz": 18.0}, "Cu2": {"Vzz_1e21_V_per_m2": -6.52, "asymmetry": 0.64, "Vzz_axis": "towards a neighbouring O", "isotope": "63Cu", "quadrupole_coupling_size_MHz": 34.7, "highest_NQR_line_MHz": 18.5}, "Cu3": {"Vzz_1e21_V_per_m2": -7.32, "asymmetry": 0.74, "Vzz_axis": "towards a neighbouring O", "isotope": "63Cu", "quadrupole_coupling_size_MHz": 38.9, "highest_NQR_line_MHz": 21.2}, "Cu4": {"Vzz_1e21_V_per_m2": -7.1, "asymmetry": 0.12, "Vzz_axis": "towards a neighbouring O", "isotope": "63Cu", "quadrupole_coupling_size_MHz": 37.8, "highest_NQR_line_MHz": 18.9}, "Cu5": {"Vzz_1e21_V_per_m2": 6.5, "asymmetry": 0.93, "Vzz_axis": "at 83° to its shortest bond (to O)", "isotope": "63Cu", "quadrupole_coupling_size_MHz": 34.6, "highest_NQR_line_MHz": 19.6}, "W1": {"Vzz_1e21_V_per_m2": 16.2, "asymmetry": 0.29}, "W2": {"Vzz_1e21_V_per_m2": 10.9, "asymmetry": 0.39}, "O1": {"Vzz_1e21_V_per_m2": -4.08, "asymmetry": 0.21, "isotope": "17O", "quadrupole_coupling_size_MHz": 2.53, "highest_NQR_line_MHz": 0.751}, "O2": {"Vzz_1e21_V_per_m2": 1.69, "asymmetry": 0.32, "isotope": "17O", "quadrupole_coupling_size_MHz": 1.04, "highest_NQR_line_MHz": 0.307}, "O3": {"Vzz_1e21_V_per_m2": 2.88, "asymmetry": 0.64, "isotope": "17O", "quadrupole_coupling_size_MHz": 1.79, "highest_NQR_line_MHz": 0.502}, "O4": {"Vzz_1e21_V_per_m2": -3.37, "asymmetry": 0.41, "isotope": "17O", "quadrupole_coupling_size_MHz": 2.09, "highest_NQR_line_MHz": 0.608}, "O5": {"Vzz_1e21_V_per_m2": 2.27, "asymmetry": 0.41, "isotope": "17O", "quadrupole_coupling_size_MHz": 1.4, "highest_NQR_line_MHz": 0.408}, "O6": {"Vzz_1e21_V_per_m2": -4.63, "asymmetry": 0.19, "isotope": "17O", "quadrupole_coupling_size_MHz": 2.86, "highest_NQR_line_MHz": 0.853}, "O7": {"Vzz_1e21_V_per_m2": -4.49, "asymmetry": 0.44, "isotope": "17O", "quadrupole_coupling_size_MHz": 2.78, "highest_NQR_line_MHz": 0.805}, "O8": {"Vzz_1e21_V_per_m2": 1.96, "asymmetry": 0.22, "isotope": "17O", "quadrupole_coupling_size_MHz": 1.21, "highest_NQR_line_MHz": 0.361}}}, "ground_state": {"method": "r²SCAN", "program": "dft", "energy_above_hull_meV_per_atom": 54, "magnetic_order": "none"}, "notes_on_the_results": {"notes": ["By Löwdin's projections, Cu1's d orbitals hold 9.68 electrons, and dxy + dx²−y² − (dxz + dyz)/2 − dz² is +0.26, with z along the axis of Vzz; Cu3's d orbitals hold 9.67 electrons, and dxy + dx²−y² − (dxz + dyz)/2 − dz² is +0.24, with z along the axis of Vzz; Cu4's d orbitals hold 9.68 electrons, and dxy + dx²−y² − (dxz + dyz)/2 − dz² is +0.27, with z along the axis of Vzz. These counts move charge from anions to cations, so they compare only between sites with like neighbours, and to about 0.03 electron. A positive imbalance makes Vzz more positive, but uneven p orbitals, which aren't counted, often outweigh it.", "Where the asymmetry is near 1, Vzz's sign and axis say little.", "The remaining notes are on the crystal's structure and ground state.", "The crystal's relaxation began in space group P1 with 28 atoms in the primitive cell, and ended within 0.03 Å of the higher symmetry of space group P-1.", "Learned potentials relaxed some other structures of this formula and put them higher, and DFT didn't calculate them, so one may still be lower."]}, "run_times": {"this_property": ["r²SCAN single point with electric field gradients (28 atoms, 120 k-points): 31 s on 16 vCPUs (AMD EPYC).", "r²SCAN single point (28 atoms, 120 k-points): 29 s on 16 vCPUs (AMD EPYC).", "Together these used 16 vCPU-minutes."]}}